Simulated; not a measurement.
{"formula": "IrNb4Se10", "space_group": "P-1", "property": "relaxed structure and formation energy", "method": {"name": "r²SCAN+rVV10", "program": "dft", "known_error": "On layered crystals in our tests, it missed measured formation enthalpies by 0.08 eV per atom and volumes by 1.9% on average. Its competing phases and elements may have used any of our builds. Put on one zero, their energies agreed within 0.13 meV per atom in nine of ten, but about one magnetic run in fifty ended in another state."}, "notes": ["DFT took every step of the relaxation. No distortion of lower symmetry was looked for, except any that an order of spins or orbitals brings, so the crystal may be unstable against one.", "The values with spin–orbit coupling rest on a further run, with no atom moved. All the others leave it out.", "The hull is built from a list of measured and predicted phases of these elements, in the same method. Most of those were relaxed by a learned potential and then loosely by DFT, which in a few left the potential's cell as it was.", "In our tests the cohesive energies of 22 transition metals missed by 0.4 eV per atom on average, and a compound carries its elements' errors in proportion.", "The states at the Fermi level are averaged over about 0.1 eV.", "A label such as Nb1 counts that element's sites, in the structure's order.", "The formation energy is relative to fcc Ir, bcc Nb and trigonal Se.", "Our list of phases has no other structure of this formula, so none was compared."], "caution": "Some of these results are doubtful; see the notes after them.", "structure": {"cell": {"a": 6.052, "b": 7.242, "c": 8.811, "alpha": 69.82, "beta": 69.91, "gamma": 88.4}, "sites": [["Ir", "1a", 0, 0, 0], ["Nb", "2i", 0.2407, 0.4056, 0.5934], ["Nb", "2i", 0.3281, 0.8034, 0.2046], ["Se", "2i", 0.0612, 0.7502, 0.5073], ["Se", "2i", 0.0979, 0.6455, 0.0916], ["Se", "2i", 0.2802, 0.1594, 0.0866], ["Se", "2i", 0.3299, 0.0524, 0.7145], ["Se", "2i", 0.4891, 0.5523, 0.7125]], "relaxed_in": "r²SCAN+rVV10", "before_relaxation": {"source": "a calculated one from the Materials Project", "space_group": "P-1", "cell": {"a": 6.08, "b": 7.628, "c": 9.124, "alpha": 66.98, "beta": 71.02, "gamma": 88.88}, "sites": [["Ir", "1a", 0, 0, 0], ["Nb", "2i", 0.2381, 0.4088, 0.5908], ["Nb", "2i", 0.3275, 0.8048, 0.2045], ["Se", "2i", 0.0677, 0.7448, 0.5023], ["Se", "2i", 0.0924, 0.6529, 0.0961], ["Se", "2i", 0.2869, 0.1544, 0.0797], ["Se", "2i", 0.3228, 0.0624, 0.7205], ["Se", "2i", 0.4947, 0.5454, 0.7065]]}}, "values": {"formation_energy_eV_per_atom": -0.838, "energy_above_hull_meV_per_atom": 70, "cohesive_energy_eV_per_atom": 4.95, "band_gap_eV": 0.0, "states_at_fermi_level_per_eV_per_atom": 0.36, "unenhanced_sommerfeld_coefficient_mJ_per_K2_per_mol_of_atoms": 0.84, "density_g_per_cm3": 6.64, "volume_Å3_per_atom": 22.57, "magnetic_order": "none", "kind_of_order_is_decided_in_this_method": false, "list_of_orders": [{"order": "parallel spins", "energy_meV_per_magnetic_atom": -2.2}, {"order": "no moments", "energy_meV_per_magnetic_atom": 0}], "formation_energy_with_spin_orbit_eV_per_atom": -0.836, "band_gap_with_spin_orbit_eV": 0.0, "states_at_fermi_level_with_spin_orbit_per_eV_per_atom": 0.36, "dimensions_of_bonding": 2, "is_polar": false, "nearest_neighbours_Å": {"Nb–Se": 2.46, "Ir–Se": 2.53}, "neighbours": {"Ir": "6 Se at 2.53 Å and 2 Nb at 3.12 Å [IrSe₆ octahedron, angles 79 to 101°]", "Nb1": "6 Se at 2.53 to 2.73 Å and 2 Nb at 3.09 and 3.40 Å [NbSe₆ octahedron, angles 80 to 105°]", "Nb2": "6 Se at 2.46 to 2.77 Å, 1 Ir at 3.12 Å and 1 Nb at 3.40 Å [NbSe₆ octahedron, uneven bonds, angles 76 to 104°]", "Se1 and Se5": "3 Nb at 2.50 to 2.74 Å", "Se2, Se3 and Se4": "2 Nb at 2.46 to 2.77 Å and 1 Ir at 2.53 Å"}, "lowest_mixture_of_other_formulas": [{"formula": "NbSe2", "space_group": "P6_3/mmc", "share_of_atoms": 0.6, "formation_energy_eV_per_atom": -1.009, "structure_is_from": "the Materials Project"}, {"formula": "NbIrSe4", "space_group": "Pmn2_1", "share_of_atoms": 0.4, "formation_energy_eV_per_atom": -0.757, "structure_is_by_analogy": true}], "energy_above_that_mixture_meV_per_atom": 70}, "notes_on_the_results": {"notes": ["Through its 6 Se, Ir shares edges with 6 Nb. Through its 6 Se, Nb1 shares edges with 1 Ir and 5 Nb. Through its 6 Se, Nb2 shares edges with 2 Ir and 4 Nb.", "The strongest bonds, judged by their lengths, form layers, and the shortest contact between those is Se–Se at 3.50 Å.", "Started from a learned potential's guess instead, DFT relaxes the crystal into another form, which isn't clearly lower.", "The magnetic order is undecided, since the lowest states are too close to rank with confidence. One of them has a net moment of 0.8 μB per formula unit, and the values are for another.", "This is the lowest state found from eight collinear starts. The list's distances and energies, per Nb, are from rougher runs with fewer k-points, on the structure relaxed from parallel spins. The differences below zero are too small for those runs to tell, and the lowest had no final run."]}, "run_times": {"relaxation_and_ground_state": ["The learned potential PET-MAD, first guess at the structure, which DFT may not use (15 atoms): 13 s on 4 vCPUs (AMD EPYC).", "r²SCAN+rVV10 single point, 33 runs: from 7 s (15 atoms, 112 k-points, light settings) to 1.9 min (30 atoms, 60 k-points, spin-polarised, light settings) on 16 vCPUs, summing to 25 min.", "r²SCAN+rVV10 relaxation, 9 runs: from 15 s (15 atoms, 48 k-points, 6 steps) to 4.9 min (30 atoms, 144 k-points, spin-polarised, 4 steps) on 16 vCPUs, summing to 17 min.", "r²SCAN+rVV10 single point with band energies (15 atoms, 175 k-points, bands at 364 k-points): 29 s on 16 vCPUs (AMD EPYC).", "r²SCAN+rVV10 single point with density of states (15 atoms, 60 k-points, 480-point k-mesh for the density of states): 21 s on 16 vCPUs (Intel Xeon).", "r²SCAN+rVV10+SOC single point with density of states (15 atoms, 60 k-points, 480-point k-mesh for the density of states): 2.9 min on 16 vCPUs (Intel Xeon).", "Together these used 12 vCPU-hours."]}}